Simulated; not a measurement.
{"material": "amorphous Si₀.₅Ti₀.₅O₁.₂₂N₀.₅₂ on InGaP₂", "family": "amorphous insulators on silicon, germanium and other cubic channels", "design": {"channel": "InGaP2", "host": "Ti", "guest": "Si", "share": 0.5, "nitrogen": 0.3}, "what": "one periodic stack of amorphous Si₀.₅Ti₀.₅O₁.₂₂N₀.₅₂ and InGaP₂(001), with two interfaces", "formula": "Ga24In24Ti26N30O71P40Si26", "method": "A stack is periodic, with two abrupt interfaces on InGaP₂(001), and has no native oxide, interlayer, hydrogen or fixed charge. Both of the channel's faces end in Ga and In. The insulator has just enough extra anions to take the electrons of the faces' cut bonds. The channel is an unstrained, ordered cell of eight atoms, and not a random alloy. The insulator was melted and quenched between the faces by the learned potential PET-MAD, with every mass set to 25 u, under restraints that keep the channel whole, its back bonds free of anions, the anions apart and the film unpolarised. Then r²SCAN relaxed it for up to about eight steps at one k-point, with the channel's inner planes held, and lined up the two sides by the potentials at their atoms. The insulator's edges are medians over 6 cells of the glass alone, which PET-MAD quenched and r²SCAN relaxed. They are from PBE0 with 1/ε∞ of exact exchange, in one snapshot of PET-MAD's zero-point and 300 K vibrations. The channel's edges are HSE06's at r²SCAN's lattice, with the valence edge raised as spin–orbit coupling raises r²SCAN's. The code is our DFT code, but for the channel's lattice and spin–orbit shift and the glass's ε∞, which are VASP's.", "check_against_measurements": {"summary": "This method failed its check, against internal photoemission from one group on 12 channels and photoemission from seven groups on silicon. Between channels, a change in the insulator's conduction edge over the channel's valence edge was 0.68 eV off (root mean square), where 0.5 was allowed and predicting no change gives 0.70. A change of insulator was 0.69 eV off for electrons, against 0.64, and 0.87 for holes, against 0.92. Without silica, both were about twice as far off as predicting no change. Against internal photoemission, the conduction edges of insulators other than silica lay 0.5 eV too low on silicon, on average, and 0.5 eV too high on germanium. Barriers for holes were 0.7 eV too high on average, and Al₂O₃'s and HfO₂'s on silicon 0.9 to 2.3 eV too high. Nine of the alloy channels weren't compared, SiGe among them. The channel's gap, which the barrier for electrons subtracts, is unchecked, as are the density, the permittivity and the bonds.", "properties": {}}, "caveats": ["The potential feels no long-range field, and it sets where the ions near the interface end up, and so the interface's dipole. Melting eight pairs again in r²SCAN moved their mean barriers by up to 0.7 eV, and the standard errors leave that out.", "A stack has a gap if r²SCAN gives it over 0.3 eV at its one k-point. The others are averaged in, and the mean is unsound if they are the majority.", "By our own rule, a cell is partly crystallised if its cations' strongest Bragg peak is over half a perfect crystal's. Glassy ones have 0.15 to 0.4 of it, and some lie between.", "The hybrid's gaps of these glasses can miss those of real films by about 2 eV either way. Silica's is 9.9 eV against a measured 8.9 (Afanas'ev and Stesmans, 2000)."], "this_stack": {"electron_barrier_ev": 0.997, "hole_barrier_ev": 1.838, "r2scan_gap_at_one_k_point_ev": 0.588}, "mean_of_all_stacks": {"electron_barrier_ev": 1.148, "hole_barrier_ev": 1.683, "percent_with_a_gap": 100.0}, "partly_crystallised": false, "strongest_bragg_peak_of_the_cations": 0.181, "mean_atom_of_the_channel_faces": {"bonds_to_insulator_anions": 1.875, "bonds_to_insulator_cations": 0.25, "bonds_along_the_face": 0.125, "share_with_under_four_bonds": 0.125}, "largest_force_left_ev_angstrom": 0.062, "quench_ps": 13.8, "structure_from_learned_potential": {"lattice_angstrom": [[11.355, 0.0, 0.0], [0.0, 11.355, 0.0], [0.0, 0.0, 32.83]], "sites_fractional": [["Ga", 0.0129, 0.9972, 0.4217], ["In", 0.2428, 0.2467, 0.4389], ["Ga", 0.0075, 0.4885, 0.4343], ["In", 0.2957, 0.7932, 0.4285], ["Ga", 0.4745, 0.9397, 0.4284], ["In", 0.7692, 0.2867, 0.4342], ["Ga", 0.4971, 0.5225, 0.4243], ["In", 0.7311, 0.7268, 0.433], ["P", 0.1174, 0.366, 0.3893], ["P", 0.3964, 0.1279, 0.3957], ["P", 0.1168, 0.8571, 0.3864], ["P", 0.3814, 0.6372, 0.3819], ["P", 0.6138, 0.3798, 0.3896], ["P", 0.8817, 0.1309, 0.3917], ["P", 0.6226, 0.8658, 0.3854], ["P", 0.8921, 0.6238, 0.3916], ["Ga", 0.0005, 0.2483, 0.3457], ["In", 0.2547, 0.0055, 0.3486], ["Ga", 0.9948, 0.7435, 0.3447], ["In", 0.2473, 0.4973, 0.346], ["Ga", 0.4996, 0.2504, 0.3478], ["In", 0.7523, 0.0028, 0.3459], ["Ga", 0.5035, 0.7515, 0.3419], ["In", 0.7535, 0.5033, 0.3466], ["P", 0.1144, 0.125, 0.3026], ["P", 0.3856, 0.375, 0.3026], ["P", 0.1144, 0.625, 0.3026], ["P", 0.3856, 0.875, 0.3026], ["P", 0.6144, 0.125, 0.3026], ["P", 0.8856, 0.375, 0.3026], ["P", 0.6144, 0.625, 0.3026], ["P", 0.8856, 0.875, 0.3026], ["Ga", 0.0, 0.0, 0.2594], ["In", 0.25, 0.25, 0.2594], ["Ga", 0.0, 0.5, 0.2594], ["In", 0.25, 0.75, 0.2594], ["Ga", 0.5, 0.0, 0.2594], ["In", 0.75, 0.25, 0.2594], ["Ga", 0.5, 0.5, 0.2594], ["In", 0.75, 0.75, 0.2594], ["P", 0.1144, 0.375, 0.2162], ["P", 0.3856, 0.125, 0.2162], ["P", 0.1144, 0.875, 0.2162], ["P", 0.3856, 0.625, 0.2162], ["P", 0.6144, 0.375, 0.2162], ["P", 0.8856, 0.125, 0.2162], ["P", 0.6144, 0.875, 0.2162], ["P", 0.8856, 0.625, 0.2162], ["Ga", 0.0, 0.25, 0.1729], ["In", 0.25, 0.0, 0.1729], ["Ga", 0.0, 0.75, 0.1729], ["In", 0.25, 0.5, 0.1729], ["Ga", 0.5, 0.25, 0.1729], ["In", 0.75, 0.0, 0.1729], ["Ga", 0.5, 0.75, 0.1729], ["In", 0.75, 0.5, 0.1729], ["P", 0.1144, 0.125, 0.1297], ["P", 0.3856, 0.375, 0.1297], ["P", 0.1144, 0.625, 0.1297], ["P", 0.3856, 0.875, 0.1297], ["P", 0.6144, 0.125, 0.1297], ["P", 0.8856, 0.375, 0.1297], ["P", 0.6144, 0.625, 0.1297], ["P", 0.8856, 0.875, 0.1297], ["Ga", 0.999, 0.0028, 0.0881], ["In", 0.2563, 0.2451, 0.086], ["Ga", 0.9915, 0.51, 0.0887], ["In", 0.2572, 0.7447, 0.0865], ["Ga", 0.5002, 0.9943, 0.085], ["In", 0.7519, 0.2513, 0.0862], ["Ga", 0.4997, 0.4974, 0.0871], ["In", 0.7464, 0.7532, 0.085], ["P", 0.1165, 0.3903, 0.0484], ["P", 0.3791, 0.1088, 0.0385], ["P", 0.121, 0.8836, 0.0488], ["P", 0.4023, 0.6278, 0.0443], ["P", 0.615, 0.3742, 0.0414], ["P", 0.881, 0.118, 0.0418], ["P", 0.6172, 0.8779, 0.0376], ["P", 0.885, 0.6293, 0.0422], ["Ga", 0.0191, 0.2426, 0.0157], ["In", 0.2488, 0.9675, 0.9927], ["Ga", 0.001, 0.7713, 0.0055], ["In", 0.2443, 0.5205, 0.0064], ["Ga", 0.5431, 0.1987, 0.0102], ["In", 0.7567, 0.9878, 0.9885], ["Ga", 0.5142, 0.7609, 0.9878], ["In", 0.7343, 0.5216, 0.9982], ["N", 0.2541, 0.6993, 0.5655], ["O", 0.2199, 0.9177, 0.5155], ["O", 0.715, 0.3298, 0.9454], ["N", 0.1432, 0.988, 0.9388], ["O", 0.7011, 0.9878, 0.5979], ["Ti", 0.7056, 0.6048, 0.5668], ["O", 0.4874, 0.3138, 0.584], ["O", 0.953, 0.3564, 0.6133], ["N", 0.7619, 0.9776, 0.749], ["N", 0.415, 0.5631, 0.6372], ["O", 0.9219, 0.3164, 0.5371], ["O", 0.4121, 0.9372, 0.8889], ["O", 0.174, 0.8132, 0.8366], ["N", 0.4303, 0.846, 0.5484], ["N", 0.6249, 0.1201, 0.9694], ["N", 0.5116, 0.7127, 0.8686], ["N", 0.1931, 0.8829, 0.7527], ["O", 0.9899, 0.9809, 0.7222], ["Ti", 0.5658, 0.5352, 0.6603], ["Ti", 0.5288, 0.2952, 0.7143], ["N", 0.8866, 0.4138, 0.46], ["Si", 0.5262, 0.8076, 0.6762], ["O", 0.8122, 0.0519, 0.8307], ["O", 0.8224, 0.9507, 0.9015], ["O", 0.1314, 0.3839, 0.8377], ["N", 0.8526, 0.8711, 0.6536], ["Ti", 0.2342, 0.2629, 0.7292], ["Si", 0.2955, 0.8023, 0.5301], ["Si", 0.8851, 0.2672, 0.5822], ["Si", 0.7669, 0.9351, 0.8568], ["O", 0.7012, 0.1671, 0.8901], ["N", 0.7611, 0.1227, 0.6785], ["O", 0.5077, 0.2785, 0.9186], ["O", 0.7838, 0.5077, 0.5316], ["O", 0.2788, 0.4122, 0.5264], ["Ti", 0.8562, 0.1968, 0.8741], ["Si", 0.5178, 0.5985, 0.7349], ["Ti", 0.1219, 0.1402, 0.9261], ["O", 0.323, 0.3618, 0.6928], ["O", 0.9547, 0.2285, 0.8272], ["Si", 0.2366, 0.4725, 0.8554], ["O", 0.1874, 0.6539, 0.6939], ["O", 0.3041, 0.9975, 0.8157], ["O", 0.9146, 0.596, 0.8459], ["O", 0.5717, 0.8243, 0.9342], ["O", 0.6049, 0.9312, 0.6845], ["N", 0.5519, 0.6533, 0.5491], ["N", 0.337, 0.7104, 0.4879], ["O", 0.5511, 0.874, 0.4753], ["N", 0.3568, 0.7628, 0.7869], ["O", 0.3249, 0.1831, 0.5562], ["Si", 0.0823, 0.4208, 0.6037], ["Ti", 0.4307, 0.6885, 0.5891], ["N", 0.8573, 0.3606, 0.8791], ["N", 0.9298, 0.43, 0.7813], ["Si", 0.2576, 0.7104, 0.9541], ["O", 0.8402, 0.5123, 0.9475], ["O", 0.9898, 0.5367, 0.7101], ["O", 0.0651, 0.0621, 0.7868], ["Ti", 0.8852, 0.0491, 0.7781], ["O", 0.0443, 0.7279, 0.528], ["Ti", 0.3915, 0.1399, 0.7951], ["O", 0.799, 0.719, 0.5885], ["N", 0.1729, 0.2086, 0.5001], ["O", 0.6032, 0.6286, 0.9684], ["O", 0.1365, 0.6929, 0.9815], ["Ti", 0.8447, 0.9702, 0.694], ["Si", 0.775, 0.4294, 0.9148], ["O", 0.4123, 0.2511, 0.7516], ["Ti", 0.4401, 0.6532, 0.8203], ["O", 0.1629, 0.0597, 0.4392], ["N", 0.4873, 0.0698, 0.6069], ["O", 0.3035, 0.1699, 0.9191], ["O", 0.549, 0.1497, 0.5335], ["O", 0.6601, 0.4989, 0.895], ["N", 0.1483, 0.4816, 0.6462], ["O", 0.911, 0.1259, 0.5902], ["O", 0.3969, 0.8294, 0.698], ["Ti", 0.5336, 0.9247, 0.5847], ["N", 0.51, 0.8041, 0.6241], ["Ti", 0.1423, 0.0467, 0.4934], ["Si", 0.8306, 0.3906, 0.507], ["Si", 0.0703, 0.5865, 0.6738], ["O", 0.3493, 0.8061, 0.9763], ["O", 0.1526, 0.3121, 0.5817], ["Si", 0.9658, 0.4114, 0.7327], ["O", 0.5231, 0.1384, 0.6885], ["O", 0.9007, 0.9144, 0.56], ["O", 0.5131, 0.0499, 0.7758], ["Si", 0.1173, 0.0087, 0.7429], ["Ti", 0.6187, 0.0683, 0.65], ["O", 0.9937, 0.9672, 0.4801], ["N", 0.6592, 0.5196, 0.6128], ["Ti", 0.2966, 0.5137, 0.6742], ["O", 0.9627, 0.1253, 0.9106], ["Ti", 0.1083, 0.206, 0.8215], ["N", 0.9803, 0.6556, 0.6414], ["O", 0.7672, 0.0776, 0.5289], ["O", 0.5861, 0.3475, 0.6599], ["O", 0.1592, 0.5881, 0.8692], ["Ti", 0.622, 0.0609, 0.7357], ["O", 0.8318, 0.8225, 0.8347], ["O", 0.552, 0.6165, 0.7817], ["N", 0.7312, 0.2611, 0.5794], ["O", 0.236, 0.7659, 0.9097], ["O", 0.311, 0.3869, 0.8872], ["Ti", 0.2924, 0.7549, 0.7302], ["Si", 0.3855, 0.267, 0.8943], ["Si", 0.2554, 0.8653, 0.8003], ["O", 0.1563, 0.1245, 0.8647], ["O", 0.3737, 0.5987, 0.7263], ["Ti", 0.2744, 0.5343, 0.4893], ["Si", 0.8194, 0.0259, 0.572], ["Si", 0.7929, 0.2306, 0.7155], ["O", 0.5809, 0.633, 0.4571], ["N", 0.0394, 0.7391, 0.6098], ["Si", 0.2307, 0.2843, 0.5414], ["N", 0.4043, 0.1807, 0.8506], ["O", 0.6253, 0.9244, 0.8602], ["Si", 0.6857, 0.1971, 0.5318], ["Si", 0.4586, 0.1774, 0.5719], ["O", 0.1073, 0.2312, 0.9712], ["O", 0.1935, 0.1081, 0.7176], ["N", 0.0028, 0.7769, 0.8913], ["N", 0.7145, 0.2955, 0.4955], ["O", 0.137, 0.5422, 0.4645], ["Ti", 0.9539, 0.4378, 0.8333], ["Ti", 0.6269, 0.6492, 0.91], ["N", 0.5806, 0.6781, 0.6955], ["N", 0.9115, 0.8786, 0.9734], ["Si", 0.1379, 0.7312, 0.876], ["O", 0.7676, 0.7086, 0.8973], ["O", 0.3098, 0.5787, 0.9516], ["O", 0.5544, 0.4675, 0.7186], ["Si", 0.1044, 0.6692, 0.5696], ["O", 0.371, 0.4601, 0.4537], ["Si", 0.5282, 0.8533, 0.8878], ["Ti", 0.3153, 0.0531, 0.8737], ["Si", 0.6364, 0.2174, 0.9302], ["O", 0.0737, 0.5283, 0.5702], ["Ti", 0.6239, 0.3584, 0.6067], ["Ti", 0.9709, 0.9227, 0.9245], ["Ti", 0.5076, 0.7374, 0.4989], ["Si", 0.8937, 0.765, 0.6224], ["O", 0.8618, 0.3504, 0.7031], ["O", 0.8168, 0.7799, 0.4856], ["O", 0.095, 0.338, 0.7288], ["N", 0.6592, 0.2343, 0.7401], ["O", 0.2348, 0.2219, 0.7859], ["O", 0.3388, 0.5252, 0.8261], ["Si", 0.8814, 0.7193, 0.8669], ["O", 0.8854, 0.182, 0.7501], ["Ti", 0.9357, 0.8375, 0.5129]]}, "structure_after_r2scan": {"lattice_angstrom": [[11.355, 0.0, 0.0], [0.0, 11.355, 0.0], [0.0, 0.0, 32.83]], "sites_fractional": [["Ga", 0.0134, 0.0008, 0.4223], ["In", 0.2507, 0.2568, 0.4394], ["Ga", 0.0046, 0.4881, 0.4339], ["In", 0.2937, 0.7909, 0.4288], ["Ga", 0.4723, 0.9368, 0.4288], ["In", 0.7684, 0.2851, 0.4342], ["Ga", 0.4952, 0.516, 0.4251], ["In", 0.7273, 0.7239, 0.4348], ["P", 0.1166, 0.3656, 0.3896], ["P", 0.398, 0.1301, 0.3962], ["P", 0.1143, 0.8576, 0.387], ["P", 0.3821, 0.6348, 0.3825], ["P", 0.6135, 0.3779, 0.3894], ["P", 0.8817, 0.132, 0.3915], ["P", 0.6224, 0.8633, 0.3861], ["P", 0.8907, 0.6257, 0.3924], ["Ga", 0.0008, 0.2487, 0.3456], ["In", 0.2549, 0.0065, 0.3499], ["Ga", 0.994, 0.7438, 0.3448], ["In", 0.2463, 0.4964, 0.3463], ["Ga", 0.4992, 0.2496, 0.3475], ["In", 0.7515, 0.0017, 0.3464], ["Ga", 0.503, 0.7508, 0.3423], ["In", 0.7535, 0.5036, 0.3472], ["P", 0.1144, 0.125, 0.3026], ["P", 0.3856, 0.375, 0.3026], ["P", 0.1144, 0.625, 0.3026], ["P", 0.3856, 0.875, 0.3026], ["P", 0.6144, 0.125, 0.3026], ["P", 0.8856, 0.375, 0.3026], ["P", 0.6144, 0.625, 0.3026], ["P", 0.8856, 0.875, 0.3026], ["Ga", 0.0, 0.0, 0.2594], ["In", 0.25, 0.25, 0.2594], ["Ga", 0.0, 0.5, 0.2594], ["In", 0.25, 0.75, 0.2594], ["Ga", 0.5, 0.0, 0.2594], ["In", 0.75, 0.25, 0.2594], ["Ga", 0.5, 0.5, 0.2594], ["In", 0.75, 0.75, 0.2594], ["P", 0.1144, 0.375, 0.2162], ["P", 0.3856, 0.125, 0.2162], ["P", 0.1144, 0.875, 0.2162], ["P", 0.3856, 0.625, 0.2162], ["P", 0.6144, 0.375, 0.2162], ["P", 0.8856, 0.125, 0.2162], ["P", 0.6144, 0.875, 0.2162], ["P", 0.8856, 0.625, 0.2162], ["Ga", 0.0, 0.25, 0.1729], ["In", 0.25, 0.0, 0.1729], ["Ga", 0.0, 0.75, 0.1729], ["In", 0.25, 0.5, 0.1729], ["Ga", 0.5, 0.25, 0.1729], ["In", 0.75, 0.0, 0.1729], ["Ga", 0.5, 0.75, 0.1729], ["In", 0.75, 0.5, 0.1729], ["P", 0.1144, 0.125, 0.1297], ["P", 0.3856, 0.375, 0.1297], ["P", 0.1144, 0.625, 0.1297], ["P", 0.3856, 0.875, 0.1297], ["P", 0.6144, 0.125, 0.1297], ["P", 0.8856, 0.375, 0.1297], ["P", 0.6144, 0.625, 0.1297], ["P", 0.8856, 0.875, 0.1297], ["Ga", 0.9971, 0.0044, 0.088], ["In", 0.2545, 0.2462, 0.0861], ["Ga", 0.9914, 0.5093, 0.0888], ["In", 0.2551, 0.7471, 0.0865], ["Ga", 0.4992, 0.9941, 0.0848], ["In", 0.7506, 0.2515, 0.0859], ["Ga", 0.4995, 0.4978, 0.087], ["In", 0.7452, 0.7538, 0.085], ["P", 0.1137, 0.3886, 0.0477], ["P", 0.3731, 0.1078, 0.0385], ["P", 0.1166, 0.8837, 0.0485], ["P", 0.3982, 0.6272, 0.0444], ["P", 0.6119, 0.3741, 0.0411], ["P", 0.8762, 0.1157, 0.0412], ["P", 0.6121, 0.875, 0.0378], ["P", 0.8818, 0.6268, 0.0423], ["Ga", 0.0121, 0.243, 0.0148], ["In", 0.2407, 0.97, 0.9918], ["Ga", 0.9959, 0.7693, 0.0061], ["In", 0.2391, 0.5215, 0.0062], ["Ga", 0.5375, 0.1983, 0.0104], ["In", 0.7482, 0.9854, 0.988], ["Ga", 0.5039, 0.7563, 0.9886], ["In", 0.7305, 0.5211, 0.9976], ["N", 0.2491, 0.7067, 0.5679], ["O", 0.2202, 0.9207, 0.5149], ["O", 0.7032, 0.3234, 0.9449], ["N", 0.1263, 0.9859, 0.9398], ["O", 0.6953, 0.9894, 0.598], ["Ti", 0.7003, 0.6054, 0.5669], ["O", 0.4799, 0.3129, 0.5869], ["O", 0.9476, 0.359, 0.6128], ["N", 0.754, 0.9768, 0.748], ["N", 0.411, 0.5638, 0.638], ["O", 0.9176, 0.3181, 0.5368], ["O", 0.3968, 0.9331, 0.8893], ["O", 0.1621, 0.8141, 0.8375], ["N", 0.4275, 0.8435, 0.5482], ["N", 0.6166, 0.1163, 0.97], ["N", 0.4974, 0.7083, 0.8697], ["N", 0.1822, 0.8799, 0.7534], ["O", 0.983, 0.9825, 0.7213], ["Ti", 0.5629, 0.5365, 0.661], ["Ti", 0.521, 0.2955, 0.7133], ["N", 0.8821, 0.4163, 0.4599], ["Si", 0.5142, 0.8069, 0.6764], ["O", 0.8013, 0.0448, 0.8309], ["O", 0.81, 0.9459, 0.9025], ["O", 0.1176, 0.3827, 0.8388], ["N", 0.8369, 0.8698, 0.6545], ["Ti", 0.2265, 0.2615, 0.729], ["Si", 0.291, 0.8028, 0.5301], ["Si", 0.8799, 0.2696, 0.5816], ["Si", 0.7541, 0.9298, 0.8576], ["O", 0.6869, 0.1609, 0.8896], ["N", 0.7519, 0.1214, 0.6787], ["O", 0.4933, 0.2721, 0.9201], ["O", 0.7781, 0.5077, 0.5322], ["O", 0.28, 0.4175, 0.5278], ["Ti", 0.8412, 0.1912, 0.873], ["Si", 0.5086, 0.5986, 0.7355], ["Ti", 0.1071, 0.1376, 0.9251], ["O", 0.3155, 0.3636, 0.6935], ["O", 0.9438, 0.2231, 0.8277], ["Si", 0.2249, 0.47, 0.8555], ["O", 0.1781, 0.6533, 0.6941], ["O", 0.2945, 0.9961, 0.8148], ["O", 0.9031, 0.5904, 0.8471], ["O", 0.5566, 0.8201, 0.9351], ["O", 0.5885, 0.9322, 0.6858], ["N", 0.5444, 0.6502, 0.5504], ["N", 0.3314, 0.7074, 0.4888], ["O", 0.5502, 0.8688, 0.4761], ["N", 0.3437, 0.7582, 0.7877], ["O", 0.3186, 0.1854, 0.5573], ["Si", 0.0765, 0.4245, 0.6033], ["Ti", 0.4233, 0.6863, 0.5901], ["N", 0.8407, 0.3546, 0.8774], ["N", 0.9184, 0.4254, 0.7816], ["Si", 0.2497, 0.7111, 0.9543], ["O", 0.8324, 0.503, 0.9465], ["O", 0.9839, 0.5337, 0.7112], ["O", 0.0566, 0.0605, 0.7861], ["Ti", 0.8752, 0.0453, 0.7779], ["O", 0.042, 0.7345, 0.5288], ["Ti", 0.3833, 0.1396, 0.794], ["O", 0.789, 0.7226, 0.5891], ["N", 0.1733, 0.2161, 0.4993], ["O", 0.5963, 0.6259, 0.9693], ["O", 0.1305, 0.6883, 0.9827], ["Ti", 0.8399, 0.9734, 0.6932], ["Si", 0.7614, 0.4231, 0.9142], ["O", 0.4025, 0.2484, 0.7507], ["Ti", 0.4279, 0.6496, 0.8203], ["O", 0.1637, 0.065, 0.4386], ["N", 0.4826, 0.0676, 0.6065], ["O", 0.2905, 0.165, 0.9177], ["O", 0.5427, 0.156, 0.5338], ["O", 0.645, 0.4934, 0.8961], ["N", 0.1403, 0.4824, 0.6467], ["O", 0.904, 0.1284, 0.5903], ["O", 0.3833, 0.8268, 0.6973], ["Ti", 0.5283, 0.9209, 0.584], ["N", 0.5029, 0.8037, 0.6243], ["Ti", 0.1469, 0.0527, 0.4921], ["Si", 0.8263, 0.3923, 0.5065], ["Si", 0.0607, 0.5851, 0.6741], ["O", 0.3386, 0.8078, 0.9772], ["O", 0.1479, 0.317, 0.5812], ["Si", 0.9571, 0.4084, 0.733], ["O", 0.5173, 0.143, 0.6868], ["O", 0.8942, 0.9163, 0.5601], ["O", 0.5004, 0.0454, 0.7738], ["Si", 0.1104, 0.0067, 0.7424], ["Ti", 0.611, 0.0637, 0.6493], ["O", 0.995, 0.9735, 0.4808], ["N", 0.6548, 0.522, 0.6133], ["Ti", 0.2902, 0.5139, 0.6742], ["O", 0.9479, 0.125, 0.9108], ["Ti", 0.0967, 0.2017, 0.8204], ["N", 0.9698, 0.6569, 0.643], ["O", 0.7598, 0.0797, 0.529], ["O", 0.5862, 0.354, 0.6608], ["O", 0.1511, 0.5873, 0.8703], ["Ti", 0.6116, 0.0582, 0.7345], ["O", 0.8169, 0.8155, 0.8361], ["O", 0.5413, 0.6137, 0.7827], ["N", 0.726, 0.2636, 0.5793], ["O", 0.2223, 0.7675, 0.9107], ["O", 0.2986, 0.384, 0.8878], ["Ti", 0.2797, 0.7517, 0.7292], ["Si", 0.3736, 0.2633, 0.8937], ["Si", 0.2441, 0.8624, 0.8004], ["O", 0.1425, 0.1185, 0.8639], ["O", 0.364, 0.5983, 0.7272], ["Ti", 0.2728, 0.5319, 0.488], ["Si", 0.8132, 0.028, 0.5717], ["Si", 0.7826, 0.2295, 0.7157], ["O", 0.5761, 0.6271, 0.4588], ["N", 0.0311, 0.7437, 0.6112], ["Si", 0.228, 0.2889, 0.5413], ["N", 0.3949, 0.1778, 0.8502], ["O", 0.6126, 0.9199, 0.8616], ["Si", 0.6799, 0.2003, 0.5316], ["Si", 0.4524, 0.1778, 0.5724], ["O", 0.1005, 0.2287, 0.9706], ["O", 0.1887, 0.1057, 0.7181], ["N", 0.9904, 0.7715, 0.8921], ["N", 0.7103, 0.2977, 0.4953], ["O", 0.1339, 0.5404, 0.4652], ["Ti", 0.9422, 0.4345, 0.8335], ["Ti", 0.6132, 0.6436, 0.9106], ["N", 0.571, 0.6801, 0.6969], ["N", 0.9029, 0.8745, 0.9743], ["Si", 0.1269, 0.73, 0.8765], ["O", 0.7556, 0.7017, 0.8991], ["O", 0.3076, 0.5818, 0.9518], ["O", 0.5461, 0.4682, 0.7192], ["Si", 0.0996, 0.6756, 0.5707], ["O", 0.3651, 0.4484, 0.4524], ["Si", 0.5135, 0.8494, 0.8885], ["Ti", 0.3031, 0.0495, 0.8721], ["Si", 0.6239, 0.2115, 0.93], ["O", 0.0686, 0.5346, 0.5711], ["Ti", 0.6185, 0.3603, 0.6067], ["Ti", 0.9595, 0.9179, 0.925], ["Ti", 0.5042, 0.7335, 0.4993], ["Si", 0.8851, 0.7656, 0.623], ["O", 0.853, 0.3484, 0.7036], ["O", 0.8157, 0.7819, 0.4864], ["O", 0.0845, 0.3329, 0.7297], ["N", 0.649, 0.2332, 0.7403], ["O", 0.2263, 0.2235, 0.786], ["O", 0.3268, 0.5204, 0.8258], ["Si", 0.8683, 0.7134, 0.8681], ["O", 0.8733, 0.1801, 0.751], ["Ti", 0.9347, 0.8439, 0.5124]]}, "definitions": "The barrier for holes is the channel's valence edge less the insulator's, and that for electrons is the insulator's conduction edge less the channel's. By our own rule, the glass's valence edge passes over one filled level for every 20 anions, which in oxides usually puts it 0.2 to 0.7 eV under the highest, and with nitrogen can put it further. Its conduction edge passes over up to as many empty levels that are spread over fewer than ten atoms.", "run_times": ["r²SCAN and HSE06 on the channel's crystal in our DFT code (8 atoms): 85 s on 16 vCPUs (Intel Xeon).", "melt, quench and vibrations of the glass with PET-MAD, 6 runs (115 atoms): 1,496 to 3,101 s each on 4 vCPUs (AMD EPYC).", "r²SCAN relaxation of the glass in our DFT code, 6 runs (115 atoms): 349 to 1,073 s each on 16 vCPUs (Intel Xeon).", "levels of the glass in our DFT code, once with HSE06 and twice with dielectric-dependent PBE0, 6 runs (115 atoms): 582 to 804 s each on 16 vCPUs (Intel Xeon).", "melt and quench of the insulator on the channel with PET-MAD, 10 runs (241 atoms): 625 to 1,534 s each on 16 vCPUs (AMD EPYC, Intel Xeon).", "r²SCAN relaxation of the stack in our DFT code, 10 runs (241 atoms): 265 to 491 s each on 16 vCPUs (Intel Xeon)."]}